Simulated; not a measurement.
{"formula": "Cs2Sn2Te2Se", "space_group": "C2/m", "property": "spin–orbit splittings at the band edges", "method": {"name": "r²SCAN with spin–orbit coupling", "program": "dft", "known_error": "In our tests on 11 semiconductors with no atom heavier than tellurium, r²SCAN's split-off energies were typically 5% under the measured ones (in Carrier and Wei, arXiv:cond-mat/0403409), while its gaps are usually too narrow, and its spin splittings have had only one test against measurement (Sakano et al., arXiv:1205.3005)."}, "notes": ["The bands, and so the gap, were made self-consistent with spin–orbit coupling, with no atom moved.", "The crystal has an inversion, which with time reversal keeps every level twofold, so no band's spins are split.", "Coordinates of k are in the reciprocal axes of the conventional cell."], "caution": "The crystal's structure or ground state is in some doubt; see the notes after the results.", "values": {"r²SCAN_gap_without_the_coupling_eV": 0.38, "r²SCAN_gap_with_the_coupling_eV": 0.35, "valence_top_at": "near k = (0, 0.08, 0)", "conduction_bottom_at": "zone-boundary point k = (0.5, 0.5, −0.5)", "valence_spin_splitting_meV": 0, "valence_spin_splitting_coefficient_α_eV_Å": 0, "conduction_spin_splitting_meV": 0, "conduction_spin_splitting_coefficient_α_eV_Å": 0}, "structure": {"cell": {"a": 14.424, "b": 4.296, "c": 10.539, "beta": 122.56}, "sites": [["Cs", "4i", 0.4608, 0, 0.6966], ["Sn", "4i", 0.2161, 0, 0.1025], ["Te", "4i", 0.1914, 0, 0.6724], ["Se", "2a", 0, 0, 0]], "relaxed_in": "r²SCAN+rVV10", "starting_structure": "a calculated one from the Alexandria database"}, "ground_state": {"method": "r²SCAN+rVV10", "program": "dft", "energy_above_hull_meV_per_atom": 39, "magnetic_order": "none"}, "notes_on_the_results": {"notes": ["Without the coupling, neither edge is a threefold level that lies clear of the other bands, so no split-off energy is given.", "The remaining notes are on the crystal's structure and ground state.", "In r²SCAN+rVV10, a gap as narrow as this crystal's is often half the real one, or less."]}, "run_times": {"this_property": ["r²SCAN single point, 2 runs (7 atoms): 9 s (36 k-points) and 18 s (144 k-points) on 4 vCPUs (Intel Xeon).", "r²SCAN single point with band energies (7 atoms, 108 k-points, bands at 140 k-points): 9 s on 16 vCPUs (Intel Xeon).", "r²SCAN single point with band energies (7 atoms, 108 k-points, bands at 45 k-points): 25 s on 4 vCPUs (Intel Xeon).", "r²SCAN+SOC single point with band energies (7 atoms, 81 k-points, with a search for the band edges over many further k-points): 10 s on 16 vCPUs (AMD EPYC).", "Together these used 8.5 vCPU-minutes."]}}